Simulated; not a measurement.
{"formula": "VCrFe6", "space_group": "Pm-3", "property": "relaxed structure and formation energy", "method": {"name": "r²SCAN", "program": "dft", "known_error": "On magnetic metals in our tests, it missed measured formation enthalpies by 0.08 eV per atom and volumes by 2% on average. Its competing phases and elements may have used any of our builds. Put on one zero, their energies agreed within 0.13 meV per atom in nine of ten, but about one magnetic run in fifty ended in another state."}, "notes": ["A learned potential took the relaxation's first steps, and DFT finished it. No distortion of lower symmetry was looked for, except any that an order of spins or orbitals brings, so the crystal may be unstable against one.", "The hull is built from a list of measured and predicted phases of these elements, in the same method. Most of those were relaxed by a learned potential and then loosely by DFT, which in a few left the potential's cell as it was.", "In our tests the cohesive energies of 22 transition metals missed by 0.4 eV per atom on average, and a compound carries its elements' errors in proportion.", "The states at the Fermi level are averaged over about 0.1 eV.", "The formation energy is relative to bcc V, antiferromagnetic bcc Cr and ferromagnetic bcc Fe.", "Our list of phases has no other structure of this formula, so none was compared.", "r²SCAN puts the magnetic metals Cr, Fe and Co too low in energy beside many of their compounds, so one that has been made can seem unstable, most of all where that element is among its competing phases. In our tests, the formation energies of CoSb, Co₂P, Zr₂Co, HfCo₂, FeGe, FeSi and Cr₃Si lay about 0.1 to 0.2 eV per atom above measured ones, but those of Pt's alloys with Cr or Fe (CrPt₃, FePt, FePt₃ and Fe₃Pt) lay about as far below.", "r²SCAN can give a metal moments that are too large, or that the real one lacks, and can choose the wrong order."], "values": {"formation_energy_eV_per_atom": 0.027, "energy_above_hull_meV_per_atom": 101, "cohesive_energy_eV_per_atom": 4.49, "band_gap_eV": 0.0, "states_at_fermi_level_per_eV_per_atom": 0.57, "unenhanced_sommerfeld_coefficient_mJ_per_K2_per_mol_of_atoms": 1.35, "density_g_per_cm3": 7.44, "volume_Å3_per_atom": 12.22, "magnetic_order": "ferrimagnetic", "kind_of_order_is_decided_in_this_method": true, "net_moment_μB_per_formula_unit": 11.14, "dimensions_of_bonding": 3, "is_polar": false, "nearest_neighbours_Å": {"Fe–Fe": 2.3, "Cr–Fe": 2.57, "V–Fe": 2.58}, "neighbours": {"V": "12 Fe at 2.58 Å [icosahedron]", "Cr": "12 Fe at 2.57 Å [icosahedron]", "Fe": "10 Fe (1 at 2.30, 1 at 2.31 and 8 at 2.82 Å), 2 Cr at 2.57 Å and 2 V at 2.58 Å"}, "shortest_distances_of_other_pairs_Å": {"V–Cr": 3.99}, "lowest_mixture_of_other_formulas": [{"formula": "VFe7", "space_group": "I4/mmm", "share_of_atoms": 0.75, "formation_energy_eV_per_atom": -0.08, "structure_is_from": "our own calculations"}, {"formula": "VFe3", "space_group": "Immm", "share_of_atoms": 0.125, "formation_energy_eV_per_atom": -0.115, "structure_is_from": "our own calculations"}, {"formula": "Cr", "share_of_atoms": 0.125}], "energy_above_that_mixture_meV_per_atom": 101}, "structure": {"cell": {"a": 4.607}, "sites": [["V", "1a", 0, 0, 0], ["Cr", "1b", 0.5, 0.5, 0.5], ["Fe", "6f", 0.2506, 0, 0.5]], "relaxed_in": "r²SCAN", "before_relaxation": {"source": "a calculated one from the Alexandria database", "space_group": "Pm-3", "cell": {"a": 4.558}, "sites": [["V", "1a", 0, 0, 0], ["Cr", "1b", 0.5, 0.5, 0.5], ["Fe", "6f", 0.2511, 0, 0.5]]}}, "run_times": {"relaxation_and_ground_state": ["The learned potential PET-OMat, first guess at the structure, which DFT may not use (8 atoms): 8 s on 4 vCPUs (AMD EPYC).", "r²SCAN single point (8 atoms, 5×5×5 k-mesh, spin-polarised): 17 s on 4 vCPUs (AMD EPYC).", "r²SCAN relaxation, 2 runs (8 atoms, 432 k-points, spin-polarised, 7 steps): 12 to 17 s each on 16 vCPUs (AMD EPYC).", "r²SCAN single point, 17 runs (8 atoms): from 7 s (432 k-points, light settings) to 56 s (432 k-points, spin-polarised, light settings) on 4 vCPUs (AMD EPYC), summing to 7.4 min.", "r²SCAN single point, 7 runs (spin-polarised): from 13 s (16 atoms, 6×6×6 k-mesh, light settings) to 31 s (8 atoms, 432 k-points, light settings) on 16 vCPUs (AMD EPYC), summing to 2.0 min.", "r²SCAN single point with band energies (8 atoms, 1,024 k-points, bands at 121 k-points, spin-polarised): 10 s on 16 vCPUs (AMD EPYC).", "Together these used 74 vCPU-minutes."]}}